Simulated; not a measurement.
{"formula": "Ba2Ge", "space_group": "Fm-3m", "property": "refractive index and optical absorption", "method": {"name": "r²SCAN by independent particles, moved to HSE06's gap, without excitons, local fields, phonons or spin–orbit coupling", "program": "dft", "known_error": "In our tests on 54 crystals with direct gaps over 1.2 eV, it missed the refractive index measured below the gap by 3% on average, while Abbe numbers were about a quarter too high, and absorption near the edge was often only half the measured."}, "caution": "Some of these results are doubtful; see the notes after them.", "values": {"refractive_index_at_long_wavelengths": 4.08, "electronic_permittivity": 16.7, "refractive_index_at_589_nm": 3.49, "abbe_number": null, "onset_of_direct_absorption_at_1_per_μm_eV": 0.37, "onset_above_band_gap_eV": 0.02, "onset_of_direct_absorption_at_10_per_μm_eV": 0.69, "direct_absorption_at_589_nm_per_μm": 42, "efficiency_of_an_ideal_solar_cell_0.5_μm_thick_by_direct_absorption_percent": 7.3}, "structure": {"cell": {"a": 8.019}, "sites": [["Ba", "8c", 0.25, 0.25, 0.25], ["Ge", "4a", 0, 0, 0]], "relaxed_in": "r²SCAN", "starting_structure": "a calculated one from the Alexandria database"}, "ground_state": {"method": "r²SCAN", "program": "dft", "energy_above_hull_meV_per_atom": 37, "magnetic_order": "none"}, "notes_on_the_results": {"notes": ["Every transition is moved up by 0.18 eV, which makes the least direct gap 0.35 eV, as in HSE06. That is also its band gap.", "The transition across r²SCAN's least direct gap, at X, is weak: its Kane energy 2|p|²/m is 0.11 eV, as a mean over polarisations. That is summed over the 2 transitions within about 0.03 eV of the lowest. The first transition at that point whose mean Kane energy is 1 eV or more lies 1.21 eV higher.", "Up to 7 eV, the mean ε₂, smoothed by 0.1 eV, has peaks of 11 at 0.7 eV, 13 at 2.1 eV, 13 at 3.2 eV and 8.8 at 4.0 eV.", "Light of 589 nm lies above the direct gap, so the index there is the real part of a complex one, which we haven't tested and which can change fast with the wavelength. The index doesn't rise from 656 nm to 486, where it is 3.66 and 2.81, so it has no Abbe number.", "Sunlight (AM1.5G) offers 67.7 mA/cm² above the band gap of 0.35 eV, of which a film 500 nm thick on a mirror, with no reflection at its front, absorbs 67.4. With only the radiative loss of a perfect absorber with that gap, a film's efficiency would be 7.3%. That is as uncertain as the absorption near the edge.", "The shift exceeds the gap that it corrects, so the strength of the absorption near the edge is uncertain.", "The onsets share the error of HSE06's gap. In our tests on 27 semiconductors to which it gave under 1 eV, HSE06 missed the measured gap by 0.2 eV on average.", "The remaining notes are on the crystal's structure and ground state.", "The crystal lies 37 meV per atom above another structure of this formula, a measured one (COD 7222934) in space group Pnma.", "In r²SCAN, a gap as narrow as this crystal's is often half the real one, or less."]}, "run_times": {"this_property": ["HSE06 single point with band energies, 2 runs (3 atoms, 5×5×5 k-mesh): 5 s (bands at 2 k-points) and 8 s (bands at 3 k-points) on 16 vCPUs (Intel Xeon).", "r²SCAN single point with independent-particle optics (3 atoms, 6×6×6 k-mesh, 49 bands, k·p interpolation between the k-points): 7 s on 4 vCPUs (AMD EPYC).", "r²SCAN single point with independent-particle optics (3 atoms, 6×6×6 k-mesh, 1 k-point for the optics, 16 empty bands): 2 s on 4 vCPUs (AMD EPYC).", "Together these used 4.1 vCPU-minutes."]}}